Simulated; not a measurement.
{"fragment": "vtms", "formula": "SiC5H12", "abbreviations": {"vtms": "vinyltrimethylsilane, SiC5H12"}, "face": "θ-CuAl₂(101)", "about": "Part of a network of reactions for the thermal atomic layer deposition of CuAl2 on itself. The slab was cut from the crystal at rev-vdW-DF2's lattice (a = 6.044, c = 4.870 Å), and is 6.3 Å thick, with its lowest 42% of atoms held and Al and Cu outermost. In rev-vdW-DF2 its surface energy is 20% above that of the lowest face that was tried, (001), at chemical potentials midway between those of the film's equilibria with its two neighbouring solids. In rev-vdW-DF2's tests of this slab with Cl, CO and an adatom, a finer k-mesh than the energies' moved an energy of adsorption by up to 0.03 eV (2.5%), a wider cell (where the site was the same) by 0.01 eV (1.1%), and more held layers by 0.11 eV (10.4%), where the percentages are of those energies' mean size. By rev-vdW-DF2's static energies this ending would take up more Al even at the film's Al-poor limit, so a lone fragment here binds to a face that would probably be partly covered. The film is taken to be this form of the crystal, though it may grow in another, or be amorphous.", "method": "Plane-wave PAW DFT. rev-vdW-DF2 made the structures and vibrations, from starts that learned potentials proposed, and r²SCAN+rVV10, optB88-vdW and RPBE are single points on those structures. optB88-vdW is close kin to rev-vdW-DF2, so their agreement shows little, and RPBE has no dispersion, so it binds large fragments too weakly. A star marks what is adsorbed. Each fragment is alone in its cell on a clean face, where a film that grows is crowded and rough. Energies are electronic, with no zero-point energy unless they say so. The slab is Al48Cu24, with its lowest 30 atoms held, in a cell of 1.41 nm² by 25 Å, with a dipole correction. Its k-mesh is 2×2 shifted for structures and 3×3 shifted for energies, which are extrapolated from a Gaussian smearing of 0.2 eV. Each energy had a search for lower electronic states. rev-vdW-DF2's also tested for a magnet, and the other methods have spin only where it found one. Free molecules and solids were relaxed in rev-vdW-DF2 too, in cells and meshes of their own, and each method has one cutoff for them and the slab. Atoms count as bonded within 1.22 times the sum of their covalent radii plus 0.1 Å, and hollows of different stacking aren't told apart. Wavenumbers are with the slab held still, so by the reduced mass the stretch of a bond to one of its atoms is too low, by up to about half where that atom is much the lighter.", "search": "The learned potential PET-MAD relaxed 112 starts, which were made by bringing the free molecule down onto the face, so a form that lies behind a barrier isn't among them. It then tried 96 changes to the lowest. Another learned potential relaxed 144 more starts. DFT relaxed 5 of the proposed structures.", "known_errors": ["Against 9 binding energies of H, O and small molecules on Ru, Rh and Ir, derived from measurements, the mean absolute error was 0.33 eV (29% of the mean size) in rev-vdW-DF2, 0.49 (43%) in r²SCAN+rVV10, 0.33 (29%) in optB88-vdW and 0.29 (25%) in RPBE. In rev-vdW-DF2, all of them were too strong. RPBE's error is mostly that of NH₃ and two alkanes, which it binds too weakly or not at all. In rev-vdW-DF2, 7 differences between them of over 0.2 eV (0.61 on average) were 25% off, and 100% had the right sign. So rev-vdW-DF2 missed our pass mark (0.2 eV and 25%, with differences under 50% off and 85% right in sign). Trends between faces are barely tested. No measured case had a halogen, a precursor or a large ligand, or was on Mo or a compound.", "A random 75 early fragments were searched again, about three times as hard and from another seed. In rev-vdW-DF2 that found a state over 0.1 eV lower (3% of a mean formation energy) in 6 of them, by at most 0.8 eV. The larger ones among them had had about 50 to 65 starts on PET-MAD, where later ones have 112."], "adsorption_energy_eV": {"reaction": "vtms(g) → vtms*", "rev-vdW-DF2": -0.89, "r²SCAN+rVV10": -1.03, "optB88-vdW": -0.98, "RPBE": 0.17, "range": "1.20 eV, 156% of their mean size (0.14 eV without RPBE)", "signs": "differ, but only by RPBE's"}, "formation_energy_eV": {"reaction": "5 CH4(g) + SiH4(g) → vtms* + 6 H2(g)", "rev-vdW-DF2": 2.25, "r²SCAN+rVV10": 2.44, "optB88-vdW": 2.1, "RPBE": 3.85, "range": "1.75 eV, 66% of their mean size (0.34 eV without RPBE)", "signs": "agree"}, "desorption": {"about": "Whole, by detailed balance with an ideal gas, assuming that every collision sticks with no barrier, on 15 sites a nm². It may react sooner. The adsorbate's atoms vibrate harmonically on a rigid slab, with imaginary modes and those under 50 cm⁻¹ raised to that, which understates the entropy of what is loosely bound.", "°C": [200, 300, 400], "rev-vdW-DF2_zero_point_change_on_adsorbing_eV": -0.02, "free_energy_of_adsorption_at_10_Pa_eV": {"rev-vdW-DF2": [0.47, 0.75, 1.03], "r²SCAN+rVV10": [0.33, 0.61, 0.89], "optB88-vdW": [0.38, 0.66, 0.94]}, "log10_rate_constant_per_s": {"rev-vdW-DF2": [8.9, 10.5, 11.5], "r²SCAN+rVV10": [7.4, 9.3, 10.5], "optB88-vdW": [8.0, 9.7, 10.9], "range": [1.5, 1.2, 1.0]}, "unbound_at_this_structure_or_too_weakly_bound_for_a_rate_in": ["RPBE"]}, "in_rev-vdW-DF2": {"bonded": "C to 1 Al (×2)", "bonds_to_the_slab_Å": {"C1–Al(s)": [2.05], "C4–Al(s)": [2.04]}, "own_bonds_Å": {"C1–C4": 1.54, "C4–Si6": 1.91, "Si6–C7": 1.88, "Si6–C11": 1.88, "Si6–C15": 1.88}, "bader_charge_e": -1.28, "bader_charges_e": {"C1": -0.61, "C4": -1.3, "Si6": 2.77, "C7": -0.71, "C11": -0.7, "C15": -0.72}, "work_function_eV": {"clean": 4.6, "with_it": 4.35}, "largest_move_of_a_slab_atom_Å": 0.4, "wavenumbers_cm-1": "37 48 60 99 120 146 151 155 163 176 206 213 248 294 402 469 573 589 660 664 675 683 727 742 824 829 833 901 922 1003 1035 1187 1233 1234 1243 1368 1397 1398 1402 1409 1413 1418 2731 2888 2924 2925 2937 2943 2993 2995 3000 3004 3007 3017", "poses_and_their_eV_above_it_on_the_structures_mesh": [["C to 1 Al (×2)", 0.0], ["C to 1 Al and 1 Cu; C to 1 Al", 0.06], ["C to 1 Al (×2)", 0.11], ["C to 1 Cu; C to 1 Al", 0.15]], "structure_Å": "C1 0.00 0.00 1.56; H2 0.21 1.03 1.90; H3 0.57 -0.68 2.21; C4 -1.51 -0.30 1.59; H5 -1.67 -1.41 1.64; Si6 -2.37 0.27 3.19; C7 -4.15 -0.33 3.20; H8 -4.77 0.20 2.45; H9 -4.22 -1.41 2.99; H10 -4.61 -0.16 4.19; C11 -1.45 -0.50 4.64; H12 -1.44 -1.60 4.57; H13 -1.92 -0.23 5.60; H14 -0.40 -0.16 4.68; C15 -2.31 2.14 3.32; H16 -1.28 2.53 3.23; H17 -2.91 2.62 2.54; H18 -2.70 2.47 4.29; Al(s) 0.85 -0.06 -0.31; Al(s) -2.47 0.47 -0.03"}, "run_times": ["a search for a fragment's poses with the learned potential PET-MAD (90 atoms): 865 s on 16 vCPUs (AMD EPYC).", "relaxations with a learned potential, and not DFT (90 atoms): 14 s on one shared H100.", "rev-vdW-DF2 relaxation of a slab, 6 runs (72 to 90 atoms): 53 to 296 s each on 16 vCPUs (AMD EPYC, Intel Xeon).", "rev-vdW-DF2 single point on a slab, with a search for lower electronic states, 4 runs (72 to 90 atoms): 18 to 455 s each on 16 vCPUs (AMD EPYC, Intel Xeon).", "r²SCAN+rVV10 single point on a slab, with a search for lower electronic states, 2 runs (72 to 90 atoms): 229 to 322 s each on 16 vCPUs (Intel Xeon).", "optB88-vdW single point on a slab, with a search for lower electronic states, 2 runs (72 to 90 atoms): 32 to 117 s each on 16 vCPUs (Intel Xeon).", "RPBE single point on a slab, with a search for lower electronic states, 2 runs (72 to 90 atoms): 27 to 39 s each on 16 vCPUs (AMD EPYC).", "rev-vdW-DF2 force constants of an adsorbate by finite differences in the DFT code, 3 runs (90 atoms): 571 to 1,369 s each on 16 vCPUs (AMD EPYC, Intel Xeon)."]}